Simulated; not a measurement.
{"formula": "PbSnS3", "space_group": "Pnma", "property": "surface energy and band edges", "of": {"face": "(1 0 0)", "termination": "Pb, with S (out of SnS) at 1.45 Å, S at 1.93 Å, Sn (out of SnS) at 2.96 Å, S at 4.28 Å, Pb at 4.39 Å and S at 4.60 Å beneath it as cut"}, "method": {"name": "r²SCAN+rVV10 on a slab, with HSE06 for the band edges that are marked so", "program": "dft", "known_error": "In our tests on ten faces, ionisation energies were on average 0.4 eV off in HSE06 and 0.8 in r²SCAN, and up to 1.1 and 1.7 too low (MgO), and seven faces' affinities 0.3 and 0.4 eV off on average, and up to 0.9 and 1.2; the surface energy is untested."}, "notes": ["The band edges are the crystal's own, and leave out the face's states in the gap.", "The cut isn't flat, but goes round some atoms.", "The cut breaks 3.7 Pb–S (3.13 Å) bonds per nm², besides 14.9 Pb–S (3.30 Å) contacts, for the two new faces together.", "The slab is bare and stoichiometric. A learned potential (PET-OMat) chose its cut and starting positions, from which r²SCAN+rVV10 relaxed it, with its middle held. A reconstruction may have been missed."], "caution": "The crystal's structure or ground state is in some doubt; see the notes after the results.", "structure": {"cell": {"a": 8.783, "b": 3.811, "c": 14.06}, "sites": [["Pb", "4c", -0.0054, 0.25, 0.1729], ["Sn", "4c", 0.1683, 0.25, 0.552], ["S", "4c", 0.0181, 0.25, 0.3947], ["S", "4c", 0.1598, 0.25, 0.9928], ["S", "4c", 0.2852, 0.25, 0.7132]], "relaxed_in": "r²SCAN+rVV10", "starting_structure": "a calculated one from the Materials Project", "slab": {"atoms": 60, "thickness_A": 26.3, "surface_cell": {"a": 3.81, "b": 14.06, "gamma": 90.0}}}, "values": {"surface_energy_J_per_m2": 0.51, "ionisation_energy_eV": 4.38, "electron_affinity_eV": 3.18, "ionisation_energy_hse06_eV": 4.55, "electron_affinity_hse06_eV": 2.95, "gap_at_face_eV": 0.99, "empty_surface_states_below_conduction_bottom_eV": 0.21, "tensile_surface_stress_averaged_over_directions_N_per_m": 0.4, "outer_atoms_move_out_from_slab_middle_A": {"Pb": -0.14}}, "ground_state": {"method": "r²SCAN+rVV10", "program": "dft", "energy_above_hull_meV_per_atom": 0, "magnetic_order": "none"}, "notes_on_the_results": {"notes": ["The values leave out spin–orbit coupling, which takes the crystal's gap from 1.20 to 1.16 eV, and can move both band edges.", "Another cut of this face gives 0.58 J/m².", "The remaining notes are on the crystal's structure and ground state.", "Learned potentials relaxed some other structures of this formula and put them higher, and DFT didn't calculate them, so one may still be lower.", "Spin–orbit coupling narrows the gap in r²SCAN+rVV10 little, if at all. In our tests on such compounds of Pb, Bi or Po, that gap was typically 20 to 30% narrower than HSE06's, which may itself be too wide."]}, "run_times": {"this_property": ["The learned potential PET-OMat, first guess at the structure, which DFT may not use (20 atoms): 10 s on 4 vCPUs (AMD EPYC).", "The learned potential PET-OMat, screening and relaxations of candidate slabs, 3 runs (at most 128 atoms): from 53 s (1 face) to 5.5 min (14 faces) on 16 vCPUs, summing to 7.4 min.", "r²SCAN+rVV10 relaxation in a fixed cell, 8 runs (cell with vacuum): from 20 s (20 atoms, 10 k-points, 6 steps) to 2.3 min (60 atoms, 12 k-points, 6 steps) on 16 vCPUs, summing to 6.3 min.", "r²SCAN+rVV10 single point, 5 runs: from 12 s (20 atoms, 36 k-points) to 47 s (40 atoms, 4 k-points, cell with vacuum) on 4 vCPUs (Intel Xeon), summing to 2.0 min.", "r²SCAN+rVV10 single point, 10 runs: from 9 s (40 atoms, 4 k-points, cell with vacuum) to 70 s (60 atoms, 12 k-points, cell with vacuum) on 16 vCPUs, summing to 5.8 min.", "r²SCAN+rVV10 single point with band energies, 4 runs (cell with vacuum): from 50 s (60 atoms, 12 k-points, bands at 21 k-points) to 4.7 min (60 atoms, 16 k-points, bands at 21 k-points) on 16 vCPUs (Intel Xeon), summing to 9.1 min.", "r²SCAN+rVV10 single point with band energies, 2 runs (20 atoms, bands at 1 k-point): 11 s (32 k-points) and 12 s (24 k-points) on 4 vCPUs (Intel Xeon).", "HSE06 single point with band energies (20 atoms, 32 k-points, bands at 5 k-points): 30 s on 32 vCPUs (Intel Xeon).", "HSE06 single point, 4 runs (cell with vacuum): from 35 s (20 atoms, 8 k-points) to 2.1 min (40 atoms, 4 k-points) on 16 vCPUs (Intel Xeon), summing to 5.6 min.", "Together these used 9.6 vCPU-hours.", "These runs were for 4 cuts of its faces together."]}}